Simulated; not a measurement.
{"title": "HCl turning OH into H₂O, on bare rutile SnO₂(110) (after 1 HCl)", "sort": "an anion's removal by an acid", "process": "chemical etching, by neutral molecules or atoms in a vacuum, with no ions, light or solvent", "equation": "*Sn + *OH + HCl(g) → *Sn–Cl + H₂O(g)", "notation": "A star marks an atom that is bound to the rest of the solid, a dot a dangling bond, and (g) one molecule or atom in the gas. A cation is written with every halogen that touches it, shared ones included, and without its other anions, so that isn't its valence.", "surface": "bare rutile SnO₂(110). The surface had already been through *Sn + *O + HCl(g) → *Sn–Cl + *O–H. Each earlier step gave the lowest such product that a search found, whatever its barrier.", "molecules": ["HCl, hydrogen chloride"], "series": [{"series": "A molecule parts over two of the surface's atoms (the etchant: HCl; the proton's relay: none; the earlier steps: 1 × HCl on one anion; the atoms to which its halves are drawn: a cation and OH)", "what_changes": "the surface and its site", "here": "bare rutile SnO₂(110); Sn and OH"}, {"series": "A molecule parts over two of the surface's atoms (the etchant: HX; the proton's relay: none; the surface: bare rutile SnO₂(110); the earlier steps: 1 × HX on one O; the atoms to which its halves are drawn: Sn and OH)", "what_changes": "the halogen X", "here": "Cl"}], "method": {"slab": "The slab was cut from the bulk crystal, with 4 trilayers, of which the lowest 2 are held. Its back is bare and relaxed. For this record DFT relaxed all but the 72 held atoms of the slab's 146 (Sn₄₈HO₉₆Cl), in a periodic cell of 11.71 by 11.71 Å at 70° (1.29 nm²) that is 30 Å high. The cell's sides and the held atoms' places were set beforehand, with our DFT code, another plane-wave PAW code.", "dft": "Plane-wave PAW DFT in VASP 6.6.1, with a cutoff of 500 eV, the Γ point alone, Gaussian smearing of 0.01 eV and a dipole correction. Each gas is one molecule in a box, at the same cutoff. The PAW datasets are VASP's Cl_h, H_GW, O_GW_new and Sn_d, whose projectors are applied in real space on slabs. Structures were converged on r²SCAN+rVV10's own forces, to 0.03 eV/Å unless a doubt says otherwise, by our optimiser, in which a learned potential only chooses the next point. Each energy is then a single point from a fresh start, with its total moment held at a whole number. Where a closed shell on a slab had orbitals that polarise easily, or a narrow gap, a start with opposed moments was tried too, and a triplet if that won, if the gap was narrow or, in r²SCAN+rVV10, if one atom had filled and empty levels close together. A molecule with a small gap was tried at other total moments. Other methods began from r²SCAN+rVV10's moments, and on a slab kept an open shell's total. The lowest state is given, and that search can miss a lower one. The values in HSE06-D3(BJ), rev-vdW-DF2 and RPBE are such single points on r²SCAN+rVV10's structures, and not those methods' own minima or saddles. RPBE has no dispersion term, so can put a state that dispersion binds, as it does a large adsorbed molecule, far too high. Short launches in RPBE start each run, seed its spins, and print the charges of r²SCAN+rVV10's orbitals, which they then hold still. Their energies and forces, of which VASP can warn, aren't used. HSE06's exact exchange is on VASP's coarser grid (PRECFOCK = Fast), which by an estimate puts about 1% of such cases off by 0.02 to 0.05 eV, or over 10% of a small value.", "search": "Paths were searched with the potential PET-MAD (PET-MAD-S 1.6, learned from r²SCAN without spin), with D3(BJ) added. From 3 choices of reacting atoms it relaxed 80 poses with the bonds half made, tried to climb from 3 of them to saddles, and drove the bonds from 10 other starts, and found 10 paths, repeats included. The choices were of these sorts: over two bonded atoms; over two atoms that aren't bonded. One of the lowest paths was then tried in DFT. A lower path, or another reaction altogether, may exist. Any barrier between the gas and the path's start wasn't searched for in DFT. Beside those counts, a second search from 23 new starts, with another learned potential, offered DFT one further path. The lowest product was also sought by a second search, from new starts.", "zero_point_terms": "They are harmonic, from the vibrations of 19 atoms at and around the reacting bonds, with all the others held. DFT's are from central differences of 0.03 Å, which soften the turning of an X–H, so that a free H₂'s or HF's reads up to about 200i cm⁻¹. "}, "known_errors": ["This sort of step hasn't been checked against measurements. Where 17 saddles from the same search were set against experiments, mostly for small molecules on silicon and metals, r²SCAN+rVV10's energy from the gas was off by 0.38 eV on average (70% of their mean size), and too low in 16. These checks, and any counts of repeated searches, are from calculations in our DFT code, another code. The quickest 26 of 28 steps that were searched afresh in both codes had the same sort of outcome, though in one a search found only a part of the path. Their r²SCAN+rVV10 barriers and other energies differed by a mean 0.018 eV (under 2%), and by at most 0.05 eV but for two reaction energies (0.13 and 0.28 eV), whose searches probably found different products. The other 2 weren't compared.", "In a random 44 steps with a whole barrier, a harder search from another seed moved that by a mean 0.04 eV (3%), and lowered no highest saddle by over 0.05 eV, but in two it found only a barrier 0.3 or 0.5 eV (5 or 48%) higher. Of eight with a partial or stray path, it lowered one by 1.05 eV (75% of those barriers' mean). Of 11 with no barrier, it gave a saddle in one. ", "Energies are electronic ones, extrapolated to no smearing, with no zero-point, thermal or entropy terms and no spin–orbit coupling. They hold for this slab and coverage, and the slab's size wasn't varied for this case.", "A surface that earlier steps prepared may not be in its lowest form. "], "doubts": ["Binding on this face changes with the number of layers. On the bare slab, split water is bound about 0.1 eV (6%) more weakly than with five or six."], "reacting_bonds": {"mechanism_searched": "The molecule's Cl goes to Sn. Its H goes to OH, which leaves as H₂O.", "site_and_mechanism": "over two atoms that aren't bonded", "bonds_to_form": ["Sn118–Cl147", "O139–H148"], "bonds_to_break": ["Cl147–H148"], "bonds_free_to_break_or_stay": ["O139–Sn121", "O139–Sn126"]}, "outcome": "No barrier was found along this path. DFT followed it downhill to the reacted state. It starts 0.16 eV below the reactants apart, with the gas's nearest atom 2.8 Å from one of the surface's. The step's largest rise is from the path's end to the products apart.", "values": [{"quantity": "barrier from the path's start to its end", "definition": "No saddle was found, in r²SCAN+rVV10. The other methods didn't test that.", "eV": {"r²SCAN+rVV10": 0.0}}, {"quantity": "largest rise", "definition": "Each method's own largest rise from one state to a later one, between the reactants and the products, among the states that it calculated. In r²SCAN+rVV10 it's from the path's end to the products apart. In r²SCAN+rVV10 its surface after the step lies 1.01 eV above the lowest product found, so a better way to the gas may need up to that much less.", "eV": {"r²SCAN+rVV10": 2.27, "HSE06-D3(BJ)": 2.09, "rev-vdW-DF2": 2.01, "RPBE": 1.38}, "agreement": "The slab's 3 methods with dispersion span 0.26 eV, or 11% of r²SCAN+rVV10's value.", "zero_point_term_to_add_eV": {"r²SCAN+rVV10": -0.1}}, {"quantity": "reaction energy", "definition": "The energy of the products apart less that of the reactants apart. It's negative where the step releases energy. The surface after was relaxed from this path's end, and may not be in its lowest form.", "eV": {"r²SCAN+rVV10": 1.17, "HSE06-D3(BJ)": 0.97, "rev-vdW-DF2": 1.05, "RPBE": 1.0}, "agreement": "The slab's 3 methods with dispersion agree on the sign, and span 0.20 eV, or 17% of r²SCAN+rVV10's value. RPBE, without dispersion, has the same sign as r²SCAN+rVV10.", "zero_point_term_to_add_eV": {"r²SCAN+rVV10": 0.04}}, {"quantity": "reaction energy to the lowest product found", "definition": "The same equation's energy, to the lowest product of a separate search over sites and conformers, which a learned potential proposed and DFT relaxed. No path to that product was calculated. This case's series take this value. Its route or site: over two bonded atoms. In it Sn121 is bonded to O140, O133, O110, O130, O109 and Cl147; Sn126 is bonded to O144, O138, O114, O129, O109 and Cl147; Cl147 is bonded to Sn126 and Sn121.", "eV": {"r²SCAN+rVV10": 0.16, "HSE06-D3(BJ)": 0.02, "rev-vdW-DF2": 0.12, "RPBE": 0.19}, "agreement": "The slab's 3 methods with dispersion agree on the sign, and span 0.14 eV, or 88% of r²SCAN+rVV10's value. RPBE, without dispersion, has the same sign as r²SCAN+rVV10."}, {"quantity": "reaction energy before anything leaves", "definition": "The energy of the path's end less that of the reactants apart.", "eV": {"r²SCAN+rVV10": -1.1, "HSE06-D3(BJ)": -1.13, "rev-vdW-DF2": -0.96, "RPBE": -0.38}, "agreement": "The slab's 3 methods with dispersion agree on the sign, and span 0.17 eV, or 15% of r²SCAN+rVV10's value. RPBE, without dispersion, has the same sign as r²SCAN+rVV10.", "zero_point_term_to_add_eV": {"r²SCAN+rVV10": 0.13}}, {"quantity": "desorption energy of what leaves", "definition": "The energy of the products apart less that of the path's end. It includes the surface's relaxation afterwards, and no barrier to it was searched for. In r²SCAN+rVV10 its surface after the step lies 1.01 eV above the lowest product found, so a better way to the gas may need up to that much less.", "eV": {"r²SCAN+rVV10": 2.27, "HSE06-D3(BJ)": 2.09, "rev-vdW-DF2": 2.01, "RPBE": 1.38}, "agreement": "The slab's 3 methods with dispersion agree on the sign, and span 0.26 eV, or 11% of r²SCAN+rVV10's value. RPBE, without dispersion, has the same sign as r²SCAN+rVV10.", "zero_point_term_to_add_eV": {"r²SCAN+rVV10": -0.1}}], "states": {"about": "All of these are r²SCAN+rVV10's, unless a key names another method. An atom's number is its place in the cell, and a bonded neighbour is any atom within about 1.3 times the sum of the covalent radii, which at a saddle can be a mere contact. Energies count from the surface before the step, with any arriving gas far away. Stiff vibrations are the harmonic ones above 1300 cm⁻¹, of the atoms around the reacting bonds alone. A slab's gap and edges are those of the whole thin slab at its k-points, surface states and underside included, so they aren't the material's own. Where a molecule has no bound empty level, its LUMO is a state of its box. The dipole is the whole cell's, and is positive where its positive end is on top. Bader's charges are from VASP's smooth valence density, in basins that critic2 found, and in tests lay up to 0.23 e from those of our DFT code (about 6% of Si's, and 10% of H's). ", "in_order": [{"state": "the surface before the step", "is": "a minimum", "lengths_Å": {"O139–Sn121": 2.11, "O139–Sn126": 2.11}, "stiff_vibrations_per_cm": [3518], "bonded_neighbours_Å": {"Sn118": "O106 1.98, O135 2.04, O136 2.04, O130 2.06, O129 2.06", "Sn121": "O140 1.97, O133 2.06, O110 2.09, O130 2.10, O139 2.11, O109 2.11", "Sn126": "O144 1.97, O138 2.06, O114 2.09, O129 2.10, O139 2.11, O109 2.12", "O139": "H146 0.98, Sn126 2.11, Sn121 2.11"}, "bader_charges_e": {"Sn118": 2.49, "Sn121": 2.55, "Sn126": 2.55, "O139": -1.28}, "gap_eV": {"r²SCAN+rVV10": 1.43, "HSE06-D3(BJ)": 2.41}, "band_edges_from_the_vacuum_eV": {"r²SCAN+rVV10": {"highest_filled": -7.82, "lowest_empty": -6.39}, "HSE06-D3(BJ)": {"highest_filled": -8.64, "lowest_empty": -6.23}}, "dipole_e_Å": -0.03}, {"state": "the arriving gas", "is": "a molecule of HCl", "lengths_Å": {"Cl147–H148": 1.28}, "stiff_vibrations_per_cm": [2979], "bonded_neighbours_Å": {"Cl147": "H148 1.28", "H148": "Cl147 1.28"}, "bader_charges_e": {"Cl147": -0.3, "H148": 0.3}, "homo_lumo_gap_eV": {"r²SCAN+rVV10": 7.79, "HSE06-D3(BJ)": 8.3}}, {"state": "the path's start", "is": "no minimum, but the point from which DFT's free relaxation began, as the potential's search placed it", "energy_eV": -0.16, "lengths_Å": {"Sn118–Cl147": 4.47, "O139–H148": 2.78, "Cl147–H148": 1.28, "O139–Sn121": 2.11, "O139–Sn126": 2.12}}, {"state": "the path's end", "is": "a minimum", "energy_eV": -1.1, "lengths_Å": {"Sn118–Cl147": 2.43, "O139–H148": 1.0, "Cl147–H148": 2.1, "O139–Sn121": 2.35, "O139–Sn126": 2.36}, "stiff_vibrations_per_cm": [1500, 3007, 3039], "bonded_neighbours_Å": {"Sn118": "O135 2.06, O136 2.06, O106 2.09, O130 2.10, O129 2.10, Cl147 2.43", "Sn121": "O140 1.97, O110 2.03, O133 2.05, O130 2.05, O109 2.08, O139 2.35", "Sn126": "O144 1.97, O114 2.03, O129 2.05, O138 2.05, O109 2.08, O139 2.36", "O139": "H148 1.00, H146 1.01, Sn121 2.35, Sn126 2.36", "Cl147": "Sn118 2.43", "H148": "O139 1.00"}, "bader_charges_e": {"Sn118": 2.49, "Sn121": 2.53, "Sn126": 2.53, "O139": -1.36, "Cl147": -0.6, "H148": 0.7}, "gap_eV": {"r²SCAN+rVV10": 1.45, "HSE06-D3(BJ)": 2.43}, "dipole_e_Å": -0.03}, {"state": "the surface after the step", "is": "a minimum", "lengths_Å": {"Sn118–Cl147": 2.36}, "bonded_neighbours_Å": {"Sn118": "O135 2.07, O136 2.07, O106 2.11, O130 2.11, O129 2.11, Cl147 2.36", "Sn121": "O140 1.96, O110 2.00, O133 2.04, O130 2.04, O109 2.06", "Sn126": "O144 1.96, O114 2.00, O129 2.04, O138 2.04, O109 2.06", "Cl147": "Sn118 2.36"}, "bader_charges_e": {"Sn118": 2.47, "Sn121": 2.46, "Sn126": 2.46, "Cl147": -0.58}, "gap_eV": {"r²SCAN+rVV10": 1.35, "HSE06-D3(BJ)": 2.32}, "band_edges_from_the_vacuum_eV": {"r²SCAN+rVV10": {"highest_filled": -8.19, "lowest_empty": -6.84}, "HSE06-D3(BJ)": {"highest_filled": -9.0, "lowest_empty": -6.68}}, "dipole_e_Å": -0.36}, {"state": "the leaving gas", "is": "a molecule of H₂O", "lengths_Å": {"O139–H148": 0.96}, "stiff_vibrations_per_cm": [1636, 3781, 3885], "bonded_neighbours_Å": {"O139": "H148 0.96, H146 0.96", "H148": "O139 0.96"}, "bader_charges_e": {"O139": -1.24, "H148": 0.62}, "homo_lumo_gap_eV": {"r²SCAN+rVV10": 7.2, "HSE06-D3(BJ)": 7.96}}]}, "structures": {"about": "Positions in Å of the reacting groups and the atoms that hold them, with the vacuum along +z. The minima and saddles are r²SCAN+rVV10's. The slab is periodic in its plane, so two bonded atoms may be printed a cell apart.", "the path's start": "O106 5.93 8.26 15.35; O109 4.05 10.94 16.32; O110 6.71 12.82 16.25; O114 1.38 9.09 16.25; Sn118 5.94 8.24 17.34; Sn121 5.37 11.97 17.61; Sn126 2.64 10.05 17.62; O129 3.91 8.39 17.65; O130 6.49 10.20 17.65; O133 4.17 13.64 17.47; O135 5.32 6.32 17.64; O136 7.96 8.16 17.64; O138 1.48 11.75 17.44; O139 3.96 11.08 18.91; O140 6.61 12.83 18.89; O144 1.39 9.19 18.89; H146 3.49 11.73 19.48; Cl147 5.09 9.34 21.59; H148 5.11 10.60 21.39", "the path's end": "O106 5.94 8.24 15.44; O109 4.01 11.00 16.36; O110 6.74 12.91 16.21; O114 1.28 9.09 16.21; Sn118 5.93 8.26 17.53; Sn121 5.45 12.01 17.49; Sn126 2.58 10.00 17.49; O129 3.84 8.39 17.46; O130 6.52 10.27 17.46; O133 4.18 13.62 17.46; O135 5.30 6.30 17.59; O136 7.99 8.18 17.59; O138 1.50 11.74 17.46; O139 4.01 11.00 19.06; O140 6.61 12.82 18.86; O144 1.41 9.19 18.86; H146 3.53 11.69 19.62; Cl147 5.68 8.61 19.93; H148 4.49 10.32 19.62"}, "run_times": ["search for the lowest product with the learned potential PET-MAD and D3(BJ), 2 runs (146 to 148 atoms): 323 to 382 s each on 16 vCPUs (AMD EPYC).", "r²SCAN+rVV10 relaxation in VASP, with the learned potential PET-MAD choosing the steps (144 atoms): 1,544 s on 16 vCPUs (AMD EPYC).", "r²SCAN+rVV10 single point in VASP, after a rough start in RPBE, 10 runs (144 to 148 atoms): 392 to 574 s each on 32 vCPUs (AMD EPYC, Intel Xeon).", "r²SCAN+rVV10 relaxation of a molecule in VASP, with the learned potential PET-MAD choosing the steps, 2 runs (2 to 3 atoms): 57 to 110 s each on 8 vCPUs (AMD EPYC).", "r²SCAN+rVV10 single point of a molecule in VASP, after a rough start in RPBE, 2 runs (2 to 3 atoms): 89 to 91 s each on 8 vCPUs (AMD EPYC).", "r²SCAN+rVV10 relaxation in VASP, with the learned potential PET-MAD choosing the steps, 7 runs (145 to 148 atoms): 487 to 1,512 s each on 32 vCPUs (AMD EPYC).", "relaxations with the learned potential PET-MAD and D3(BJ), 2 runs (145 to 146 atoms): 195 to 287 s each on 8 vCPUs (AMD EPYC).", "search for the step's paths with the learned potential PET-MAD and D3(BJ) (148 atoms): 1,456 s on 16 vCPUs (Intel Xeon).", "starts for a second search with the learned potential PET-MAD and D3(BJ) (148 atoms): 435 s on 8 vCPUs (AMD EPYC).", "searches for saddles and their ends with a learned potential, and not DFT (148 atoms): 15 s on one shared H100.", "single points on a second search's paths with the learned potential PET-MAD and D3(BJ) (148 atoms): 121 s on 4 vCPUs (AMD EPYC).", "r²SCAN+rVV10 search for saddles and their ends in VASP, with the learned potential PET-MAD choosing the steps (148 atoms): 2,709 s on 32 vCPUs (AMD EPYC).", "first guesses at the step's saddles with the learned potential PET-MAD and D3(BJ) (148 atoms): 465 s on 16 vCPUs (AMD EPYC).", "relaxations with a learned potential, and not DFT (145 atoms): 21 s on one shared H100.", "checks of the proposed structures with the learned potential PET-MAD and D3(BJ) (148 atoms): 50 s on 8 vCPUs (AMD EPYC).", "rev-vdW-DF2 single point in VASP, after a rough start in RPBE, 4 runs (145 to 148 atoms): 998 to 1,460 s each on 16 vCPUs (AMD EPYC).", "RPBE single point in VASP, after a rough start in RPBE, 4 runs (145 to 148 atoms): 736 to 1,193 s each on 16 vCPUs (AMD EPYC).", "HSE06-D3(BJ) single point in VASP, after a rough start in RPBE, 4 runs (145 to 148 atoms): 1,918 to 2,560 s each on 32 vCPUs (AMD EPYC, Intel Xeon).", "rev-vdW-DF2 single point of a molecule in VASP, after a rough start in RPBE, 2 runs (2 to 3 atoms): 35 to 48 s each on 8 vCPUs (AMD EPYC).", "RPBE single point of a molecule in VASP, after a rough start in RPBE, 2 runs (2 to 3 atoms): 20 to 26 s each on 8 vCPUs (AMD EPYC).", "HSE06-D3(BJ) single point of a molecule in VASP, after a rough start in RPBE, 2 runs (2 to 3 atoms): 27 to 37 s each on 8 vCPUs (AMD EPYC).", "r²SCAN+rVV10 force constants by finite differences in VASP, 3 runs (145 to 148 atoms): 17,257 to 21,943 s each on 32 vCPUs (AMD EPYC).", "r²SCAN+rVV10 force constants by finite differences in VASP, 2 runs (2 to 3 atoms): 359 to 392 s each on 8 vCPUs (AMD EPYC)."]}